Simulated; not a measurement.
{"formula": "RhIrAl2", "space_group": "Fm-3m", "property": "orbital make-up of the electronic states", "method": {"name": "r²SCAN, with Löwdin's projections of the states", "program": "our DFT code", "known_error": "In our tests on 61 crystals, our DFT code and VASP agreed within 0.05 eV on a centre and 1 point on a share nine times in ten, but another choice of orbitals often changes a share by 10 to 60% of itself, and typically moves a centre by 0.1 eV, or by 0.3 for an early metal's d and 0.7 for a metal's p."}, "notes": ["Our DFT code projects the states on free atoms' orbitals, made orthogonal by Löwdin's method, and our own script averages over energy, so counts and shares are approximate.", "A shell's centre is the mean energy of the middle 80% of its filled states, over all its element's atoms, and its marks are the means around their 10% and 90% points. Its count includes its share of the bonds, so a formally empty shell has one too.", "Energies are from the Fermi level, and states are counted down to −12 eV, or −17 for Al 3p. A shell may have gaps between its marks, so its centre is a mean and needn't be a level. Weight in a distant band can pull a mark far out, and the centre too.", "Densities of states are of both spins, and are converged to about 5%, except beside narrow peaks and in dips. Those at the Fermi level are averaged over about 0.1 eV, so beside a steep edge they take in its tail.", "The rest of the states lies in shells that aren't named, such as most elements' outer s, or in no orbital, as between the atoms. Most metals' empty p shells aren't projected on, so their neighbours' counts and shares take in part of that weight.", "These states are calculated without spin–orbit coupling, which would split Ir 5d."], "structure": {"cell": {"a": 5.973}, "sites": [["Rh", "4a", 0, 0, 0], ["Ir", "4b", 0.5, 0.5, 0.5], ["Al", "8c", 0.25, 0.25, 0.25]], "relaxed_in": "r²SCAN", "starting_structure": "a calculated one from the Materials Project"}, "values": {"filled_shells": {"Rh 4d": {"electrons_per_atom": 8.5, "centre_eV": -3.77, "lower_mark_eV": -6.4, "upper_mark_eV": -2.1}, "Ir 5d": {"electrons_per_atom": 8.2, "centre_eV": -3.97, "lower_mark_eV": -6.5, "upper_mark_eV": -2.1}, "Al 3p": {"electrons_per_atom": 2.1, "centre_eV": -5.3, "lower_mark_eV": -8.9, "upper_mark_eV": -2.1}}, "states_at_the_fermi_level_per_eV_per_atom": 0.29, "mean_states_per_eV_per_atom_in_ranges_from_the_fermi_level": {"−1.5 to 0 eV": 0.16, "−0.3 to 0 eV": 0.18, "0 to 0.3 eV": 0.44, "0 to 1.5 eV": 0.43}, "shares_at_the_fermi_level_percent": {"Rh 4d": 42, "Ir 5d": 31, "Al 3p": 19, "the rest": 9}, "states_at_the_fermi_level_per_eV_per_atom_of_its_element": {"Rh 4d": 0.49, "Ir 5d": 0.36, "Al 3p": 0.11}}, "ground_state": {"method": "r²SCAN", "program": "our DFT code", "energy_above_hull_meV_per_atom": 0, "magnetic_order": "none"}, "notes_on_the_results": {"notes": ["Within 1.5 eV of the Fermi level the density of states, per eV and atom and averaged over about 0.1 eV, is highest (0.59) at +0.35 eV. It stays above half of that from +0.03 to +1.38 eV. Within 1.5 eV of the Fermi level it is lowest (0.11) at −0.45 eV."]}, "run_times": {"this_property": ["Our DFT code, r²SCAN single point with density of states (4 atoms, 10×10×10 k-mesh, 19×19×19 k-mesh for the density of states): 8 s on 4 vCPUs (AMD EPYC)."]}}